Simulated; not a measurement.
{"formula": "BaSiP2", "space_group": "C2/c", "property": "spin–orbit splittings at the band edges", "method": {"name": "r²SCAN with spin–orbit coupling", "program": "dft", "known_error": "In our tests on 11 semiconductors with no atom heavier than tellurium, r²SCAN's split-off energies were typically 5% under the measured ones (in Carrier and Wei, arXiv:cond-mat/0403409), while its gaps are usually too narrow, and its spin splittings have had only one test against measurement (Sakano et al., arXiv:1205.3005)."}, "notes": ["The bands, and so the gap, were made self-consistent with spin–orbit coupling, with no atom moved.", "The crystal has an inversion, which with time reversal keeps every level twofold, so no band's spins are split.", "Coordinates of k are in the reciprocal axes of the conventional cell."], "caution": "The crystal's structure or ground state is in some doubt; see the notes after the results.", "structure": {"cell": {"a": 10.402, "b": 10.402, "c": 14.737, "beta": 100.17}, "sites": [["Ba", "8f", 0.0362, 0.1872, 0.3944], ["Ba", "8f", 0.2148, 0.4379, 0.1097], ["Si", "8f", 0.1029, 0.1887, 0.6666], ["Si", "8f", 0.1446, 0.4362, 0.8334], ["P", "4e", 0, 0.4313, 0.25], ["P", "4e", 0, 0.9436, 0.25], ["P", "8f", 0.0442, 0.3128, 0.9275], ["P", "8f", 0.2065, 0.0623, 0.5754], ["P", "8f", 0.2438, 0.1878, 0.2498]], "relaxed_in": "r²SCAN+rVV10", "starting_structure": "a calculated one from the Alexandria database"}, "values": {"r²SCAN_gap_without_the_coupling_eV": 1.01, "r²SCAN_gap_with_the_coupling_eV": 1.01, "valence_top_at": "near k = (0.25, 0.25, −0.08)", "conduction_bottom_at": "Γ", "valence_spin_splitting_meV": 0, "valence_spin_splitting_coefficient_α_eV_Å": 0, "conduction_spin_splitting_meV": 0, "conduction_spin_splitting_coefficient_α_eV_Å": 0}, "ground_state": {"method": "r²SCAN+rVV10", "program": "dft", "energy_above_hull_meV_per_atom": 0, "magnetic_order": "none"}, "notes_on_the_results": {"notes": ["Without the coupling, neither edge is a threefold level that lies clear of the other bands, so no split-off energy is given.", "The remaining notes are on the crystal's structure and ground state.", "An estimate puts this formula's other structure higher. It rests on a stored DFT result in the DFT code's r²SCAN, shifted by a fit to the scale of the DFT code's r²SCAN+rVV10. Only the shift depends on a structure that a learned potential relaxed.", "At its size, the gap in r²SCAN+rVV10 is typically 20 to 40% too narrow, by our tests, and can be under half the real one."]}, "run_times": {"this_property": ["r²SCAN single point (32 atoms, 16 k-points): 15 s on 4 vCPUs (AMD EPYC).", "r²SCAN single point (32 atoms, 48 k-points): 18 s on 16 vCPUs (AMD EPYC).", "r²SCAN single point with band energies, 3 runs (32 atoms, 16 k-points): from 12 s (bands at 15 k-points) to 23 s (bands at 52 k-points) on 16 vCPUs (AMD EPYC), summing to 53 s.", "r²SCAN+SOC single point with band energies (32 atoms, 16 k-points, with a search for the band edges over many further k-points): 45 s on 16 vCPUs (AMD EPYC).", "Together these used 32 vCPU-minutes."]}}